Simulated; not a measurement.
{"formula": "Sc4ZrCo", "space_group": "P4/mmm", "property": "plasma frequency and Fermi velocity", "method": {"name": "r²SCAN", "program": "The DFT code and BoltzTraP2 26.3.1", "known_error": "In our tests on 28 metals, its plasma frequencies missed the measured ones by 13% in the median and were mostly too high, most of all in the magnets Fe and FeSn, at 1.7 and 2.6 times the measured."}, "notes": ["BoltzTraP2 interpolated the bands from 960 irreducible k-points. The sums over the Fermi surface are at 300 K, without spin–orbit coupling. The plasma frequency is Drude's, unscreened. All electrons are taken to have one mean free path λ, which isn't calculated. Correlations that make electrons heavier are left out.", "These are the figures of the magnetic order that is given, and can change much with that order.", "The remaining notes are on the crystal's structure and ground state.", "r²SCAN puts the magnetic metals Cr, Fe and Co too low in energy beside many of their compounds, so one that has been made can seem unstable, most of all where that element is among its competing phases.", "r²SCAN can give a metal moments that are too large, or that the real one lacks, and can choose the wrong order."], "caution": "The crystal's structure or ground state is in some doubt; see the notes after the results.", "values": {"plasma_frequency_eV": 3.13, "rms_fermi_velocity_1e5_m_per_s": 2.89, "resistivity_times_mean_free_path_1e-16_ohm_m2": 15.4, "lowest_plasma_frequency_eV": 2.43, "highest_plasma_frequency_eV": 3.43, "resistivity_times_mean_free_path_along_best_axis_1e-16_ohm_m2": 13.3, "resistivity_times_mean_free_path_along_worst_axis_1e-16_ohm_m2": 22.3, "spin_polarisation_of_current_percent": 22}, "structure": {"cell": {"a": 3.193, "c": 12.821}, "sites": [["Sc", "2g", 0, 0, 0.3819], ["Sc", "2h", 0.5, 0.5, 0.1763], ["Zr", "1a", 0, 0, 0], ["Co", "1d", 0.5, 0.5, 0.5]], "relaxed_in": "r²SCAN", "starting_structure": "a calculated one from the Alexandria database"}, "ground_state": {"method": "r²SCAN", "program": "dft", "energy_above_hull_meV_per_atom": 36, "magnetic_order": "ferromagnetic", "kind_of_order_is_decided_in_this_method": false}, "notes_on_the_results": {"notes": ["The plasma frequency is 3.43 eV in the ab plane and 2.43 along c, with a root mean square of 3.13.", "The resistivity times λ is 13.3 × 10⁻¹⁶ Ω m² in the ab plane and 22.3 along c, with a harmonic mean of 15.4.", "The mean plasma frequency is 2.45 eV for the majority spin and 1.95 eV for the minority spin, which add in squares. In these sums the two spins have 0.62 and 0.35 states per eV and atom, with root-mean-square velocities of 2.83 and 3.00 × 10⁵ m/s. With one relaxation time, the current's spin polarisation is 22%, in favour of the majority spin.", "The remaining notes are on the crystal's structure and ground state.", "The magnetic order is undecided, since the lowest states are too close to rank with confidence."]}, "run_times": {"this_property": ["r²SCAN single point with band energies, 7 runs (6 atoms, 676 k-points, spin-polarised): from 10 s (bands at 180 k-points) to 31 s (bands at 960 k-points) on 16 vCPUs, summing to 2.0 min.", "BoltzTraP2, band interpolation and Boltzmann transport, 4 runs (6 atoms): from 6 s (13 bands, 363 irreducible k-points) to 10 s (13 bands, 960 irreducible k-points) on 4 vCPUs (Intel Xeon), summing to 31 s.", "Together these used 34 vCPU-minutes."]}}